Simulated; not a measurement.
{"formula": "RhBr3", "space_group": "C2/m", "property": "infrared spectrum", "method": {"name": "r²SCAN+rVV10, from the harmonic vibrations at Γ and the Born charges, with the response to a field in r²SCAN", "program": "dft", "known_error": "In our tests of r²SCAN on 200 measured infrared and Raman lines of 41 crystals, half of the frequencies were within 1.6% and nine in ten within 7%, soft ones worst, but no intensity was compared with a measurement."}, "notes": ["By symmetry, the optical modes are 6Ag + 6Bg, seen in Raman spectra alone; and 4Au + 5Bu, seen in infrared spectra alone.", "Only a few kinds of bond are examined in naming a mode's motion, so it may also stretch others.", "The lines are at their harmonic, transverse frequencies. Stability away from Γ wasn't calculated. Intensities are areas, averaged over directions and for a mole of the formula as it's written. A relative one has the largest as 100, and is null where symmetry forbids the line. Brackets give the direction of the field that is absorbed. Only the main shares of the kinetic energy are given.", "The remaining notes are on the crystal's structure and ground state.", "In our tests on compounds of Rh, Ir, Pd, Pt or Au with oxygen or a halogen, the gap in r²SCAN+rVV10 was typically 30 to 50% narrower than HSE06's, which may itself be too wide."], "caution": "Some of these results are doubtful; see the notes after them.", "values": {"infrared_active_lines": 9, "strongest_line_cm-1": 249, "its_intensity_km_per_mol": 55.5, "total_intensity_km_per_mol": 134, "highest_polar_longitudinal_frequency_cm-1": 259, "lines": [{"frequency_cm-1": 78, "symmetry": "Bg", "relative_intensity": null, "raman_active": true, "kinetic_energy": "Br 100%"}, {"frequency_cm-1": 80, "symmetry": "Ag", "relative_intensity": null, "raman_active": true, "kinetic_energy": "Br 100%"}, {"frequency_cm-1": 81, "symmetry": "Bu (⊥ b)", "relative_intensity": 6, "raman_active": false, "kinetic_energy": "Br 97%"}, {"frequency_cm-1": 109, "symmetry": "Bu (⊥ b)", "relative_intensity": 13, "raman_active": false, "kinetic_energy": "Br 97%"}, {"frequency_cm-1": 112, "symmetry": "Au (∥ b)", "relative_intensity": 12, "raman_active": false, "kinetic_energy": "Br 97%"}, {"frequency_cm-1": 113, "symmetry": "Bg", "relative_intensity": null, "raman_active": true, "kinetic_energy": "Br 68%, Rh 32%"}, {"frequency_cm-1": 117, "symmetry": "Ag", "relative_intensity": null, "raman_active": true, "kinetic_energy": "Br 100%"}, {"frequency_cm-1": 144, "symmetry": "Ag", "relative_intensity": null, "raman_active": true, "kinetic_energy": "Br 76%, Rh 24%"}, {"frequency_cm-1": 145, "symmetry": "Bg", "relative_intensity": null, "raman_active": true, "kinetic_energy": "Br 75%, Rh 25%"}, {"frequency_cm-1": 175, "symmetry": "Bg", "relative_intensity": null, "raman_active": true, "kinetic_energy": "Br 100%"}, {"frequency_cm-1": 176, "symmetry": "Ag", "relative_intensity": null, "raman_active": true, "kinetic_energy": "Br 100%"}, {"frequency_cm-1": 177, "symmetry": "Bu (⊥ b)", "relative_intensity": 0, "raman_active": false, "kinetic_energy": "Br 99%"}, {"frequency_cm-1": 178, "symmetry": "Au (∥ b)", "relative_intensity": 0, "raman_active": false, "kinetic_energy": "Br 100%"}, {"frequency_cm-1": 196, "symmetry": "Au (∥ b)", "relative_intensity": 0, "raman_active": false, "kinetic_energy": "Br 100%"}, {"frequency_cm-1": 200, "symmetry": "Ag", "relative_intensity": null, "raman_active": true, "kinetic_energy": "Br 100%"}, {"frequency_cm-1": 233, "symmetry": "Bg", "relative_intensity": null, "raman_active": true, "kinetic_energy": "Rh 68%, Br 32%", "motion": "stretches Rh–Br"}, {"frequency_cm-1": 243, "symmetry": "Bg", "relative_intensity": null, "raman_active": true, "kinetic_energy": "Rh 76%, Br 24%", "motion": "stretches Rh–Br"}, {"frequency_cm-1": 244, "symmetry": "Ag", "relative_intensity": null, "raman_active": true, "kinetic_energy": "Rh 76%, Br 24%", "motion": "stretches Rh–Br"}, {"frequency_cm-1": 249, "symmetry": "Bu (⊥ b)", "relative_intensity": 100, "raman_active": false, "kinetic_energy": "Rh 66%, Br 34%", "motion": "stretches Rh–Br"}, {"frequency_cm-1": 250, "symmetry": "Au (∥ b)", "relative_intensity": 97, "raman_active": false, "kinetic_energy": "Rh 66%, Br 34%", "motion": "stretches Rh–Br"}, {"frequency_cm-1": 258, "symmetry": "Bu (⊥ b)", "relative_intensity": 14, "raman_active": false, "kinetic_energy": "Rh 67%, Br 33%", "motion": "stretches Rh–Br"}]}, "structure": {"cell": {"a": 6.297, "b": 10.908, "c": 6.337, "beta": 108.15}, "sites": [["Rh", "4g", 0, 0.1666, 0], ["Br", "4i", 0.2235, 0, 0.2348], ["Br", "8j", 0.2472, 0.3254, 0.2325]], "relaxed_in": "r²SCAN+rVV10", "starting_structure": "a calculated one from the Materials Project"}, "ground_state": {"method": "r²SCAN+rVV10", "program": "dft", "energy_above_hull_meV_per_atom": 0, "magnetic_order": "none"}, "notes_on_the_results": {"notes": ["The second strongest line, at 250 cm⁻¹, is 97% as strong as the strongest, so a small error could make them change places.", "The Born charges, as means over directions and each element's atoms, are 1.42 for Rh and −0.47 for Br. A line's dipole needn't follow from the mean Born charges, since their principal values run from 0.64 to 1.83 for Rh and from −1.09 to 0.38 for Br."]}, "run_times": {"this_property": ["r²SCAN+rVV10 finite-difference Γ-point phonons with their ground state (8 atoms, 80 k-points): 31 s on 16 vCPUs (AMD EPYC).", "r²SCAN DFPT permittivity and Born charges with their ground state (8 atoms, 80 k-points, further k-points of its own for the field's response): 17 s on 16 vCPUs (AMD EPYC).", "Together these used 13 vCPU-minutes."]}}